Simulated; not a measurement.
{"material": "P-1 HfZrO₄(110) on P6₃/mmc Ti(10-10), which rearranged", "what": "A dielectric film's permittivity, and the inverse capacitance of its ideal interface, calculated in r²SCAN+rVV10", "check_against_measurements": "The interface capacitance from this method failed its check against measurements, so it is only an ideal, abrupt interface's and shouldn't be taken for a real device's. On six measured capacitors it did worse than guessing, being about 60 m²/F too low for two of amorphous Al₂O₃, for which sapphire stood in, and from 7 too low to 9 too high for the others. The permittivities were far better than guessing, but also missed the bars that were set beforehand: the static one through a few crystals with soft modes, and the electronic one narrowly.", "cell": {"method": "Both lattices are from r²SCAN+rVV10 in VASP, and the electrode is strained to fit the film. This is the pair's smallest fit, whose faces needn't be those that would grow. The learned potential PET-MAD, with D3's dispersion, relaxed 32 placings and chose the endings and how the two lie. r²SCAN+rVV10 in our DFT code then relaxed the stack to 0.01 eV/Å, within any symmetry that it nearly had, and with the electrode's last 3 Å held where that potential left it. The DFT runs have no spin. It wasn't searched for unstable modes, and nothing tests whether the two would react.", "film": {"bulk_lattice_lengths_A": [5.118, 5.194, 5.295], "atoms": 72, "thickness_between_outer_atoms_A": 20.7, "plane_at_the_interface_before_relaxing": "1 Hf and 1 Zr and 3 O"}, "electrode": {"bulk_lattice_lengths_A": [2.93, 2.93, 4.638], "atoms": 24, "thickness_between_outer_atoms_A": 9.2, "plane_at_the_interface_before_relaxing": "3 Ti", "strain_in_the_plane": "−2.5% and −3.6%"}, "shortest_distance_across": "2.08 Å, from the electrode's Ti to the film's O"}, "warnings": ["The film is one ordered cell that stands in for an alloy, and its face is named on that cell's axes.", "Some of these results are doubtful; see the notes after them."], "definitions": "The permittivity is along the film's normal. For a film of thickness t, 1/C per area is t/(ε ε₀) plus this one interface's inverse capacitance, and a capacitor's other interface adds its own. t counts from where the film would begin if all its atoms had the density of its middle, and each Å by which that plane is moved into the film adds 11.29/ε m²/F. A negative value only means that the film acts thinner than t. The added oxide thickness is the same quantity in Å of SiO₂. The electrode's imperfect screening is included. A small part of that, the Fermi level's rise within its bands, was worked out from its levels outside the program. Here t counts from 0.70 Å above the electrode's highest atom. Our DFT code's own output counts t from the input's dielectric_boundary, midway between the two sides, and lacks that small part, so it prints another value.", "with_relaxed_ions": {"method": "r²SCAN+rVV10, on 5×4 k-points with 0.15 eV of Gaussian smearing. A charged sheet over the film draws in 3×10¹² electrons per cm², and the values come from a straight line through the potential's change in the film. The ions relax in its field, at 0 K, with the film free along its normal and in shear but clamped in its plane. Constant forces cancel those that the first relaxation left.", "program": "Our DFT code (PAW, 500 eV)", "known_error": "The permittivity was a median of 4% from measurements at room temperature, on 39 crystals, but four of the five measured above 30 came out 18 to 110% too high. The inverse capacitance failed its check, and in trials on about 40 stacks a thicker film, a tighter relaxation or an electrode's finer k-mesh moved it by up to 0.8 m²/F, but for one that then fell into another structure.", "warnings": ["Some of these results are doubtful; see the notes after them."], "errors_from_the_lines_bend_and_any_leak_alone": {"permittivity": 0.5, "inverse_capacitance_m2_per_F": 0.1}, "static_permittivity": 20.1, "inverse_interface_capacitance_m2_per_F": -0.6, "added_oxide_thickness_A": -0.2, "notes_on_the_results": {"warnings": ["The gate stack's results may be inaccurate because the permittivity varies by 2.2% near the middle of the film. Use a thicker film of one material."]}}, "with_frozen_ions": {"method": "r²SCAN+rVV10, on 5×4 k-points with 0.15 eV of Gaussian smearing. A charged sheet over the film draws in 3×10¹² electrons per cm², and the values come from a straight line through the potential's change in the film. The ions are frozen.", "program": "Our DFT code (PAW, 500 eV)", "known_error": "The permittivity was 5% too high on average, against 36 measured crystals. This inverse capacitance wasn't compared with measurements. A k-mesh twice as fine moved it by up to 0.3 m²/F on ten electrodes. VASP repeated it within 0.5 on five of the six stacks that had a value in both codes.", "errors_from_the_lines_bend_and_any_leak_alone": {"permittivity": 0.03, "inverse_capacitance_m2_per_F": 0.1}, "electronic_permittivity": 4.84, "inverse_interface_capacitance_m2_per_F": -1.4, "added_oxide_thickness_A": -0.5}, "bulk_crystal": {"method": "The dielectric response of the film's bulk crystal in r²SCAN+rVV10, along the film's normal, at 0 K and in a fixed cell", "program": "our DFT code", "known_error": "Against measurements, the electronic value was 5% too high on average (41 crystals). The static one was a median of 5% off (43), but up to 60% too high where a mode is soft, and over three times too high in rutile.", "pressure_at_this_lattice_GPa": -0.1, "static_permittivity": 20.2, "electronic_permittivity": 4.84}, "structure": {"about": "As relaxed above. The first 72 atoms are the film's.", "cell_in_the_plane_A": [[5.295, 0.0], [0.821, 7.237]], "symbols": "O O O Zr Hf O O Hf Zr O O O O O O Zr Hf O O Hf Zr O O O O O O Zr Hf O O Hf Zr O O O O O O Zr Hf O O Hf Zr O O O O O O Zr Hf O O Hf Zr O O O O O O Zr Hf O O Hf Zr O O O Ti Ti Ti Ti Ti Ti Ti Ti Ti Ti Ti Ti Ti Ti Ti Ti Ti Ti Ti Ti Ti Ti Ti Ti", "positions_A": "2.33 0.50 36.83; 4.84 0.59 36.78; 2.05 3.48 36.69; 4.48 6.13 36.47; 3.57 2.21 36.32; 4.63 4.04 36.50; 0.84 5.84 35.33; 1.00 0.40 35.22; 1.00 3.79 35.07; 3.47 6.25 34.82; 5.02 2.10 34.75; 2.40 2.01 34.63; 2.18 4.23 33.28; 4.82 4.32 33.21; 1.83 7.20 33.14; 3.63 2.55 32.96; 3.54 5.95 32.78; 3.65 0.51 32.56; 0.08 2.27 31.79; 0.96 4.08 31.52; 0.09 0.26 31.34; 2.72 2.88 31.19; 4.97 5.73 31.09; 2.32 5.78 31.05; 1.36 0.73 29.65; 4.00 0.80 29.60; 0.95 3.63 29.50; 3.60 6.25 29.37; 2.70 2.44 29.19; 3.58 4.25 28.87; 5.37 5.99 28.19; 0.13 0.57 27.89; 5.36 3.99 27.69; 2.72 6.62 27.57; 4.13 2.21 27.47; 1.48 2.27 27.42; 1.34 4.45 26.02; 3.99 4.52 25.97; 0.11 0.11 25.89; 2.76 2.74 25.75; 2.70 6.16 25.57; 2.75 0.74 25.25; 4.54 2.48 24.58; 5.41 4.29 24.23; 4.54 0.49 24.08; 1.87 3.09 23.94; 4.13 5.94 23.85; 1.48 6.00 23.80; 0.52 0.95 22.41; 3.17 1.01 22.34; 5.40 3.83 22.23; 2.78 6.45 22.15; 1.85 2.66 21.93; 2.79 4.44 21.70; 4.56 6.19 20.95; 4.58 0.79 20.67; 4.48 4.21 20.37; 1.88 6.85 20.35; 3.25 2.39 20.17; 0.63 2.52 20.14; 0.43 4.58 18.53; 2.96 4.68 19.00; 4.53 0.28 18.70; 1.93 2.99 18.47; 1.78 6.33 18.39; 1.78 0.99 17.97; 3.69 2.72 17.15; 4.80 4.54 16.52; 3.52 0.53 16.97; 1.37 3.53 16.13; 3.24 5.95 16.88; 0.67 6.36 16.45; 5.45 3.69 6.00; 4.30 1.28 7.04; 4.71 4.91 8.51; 3.54 2.48 9.60; 5.35 3.80 11.08; 4.40 1.46 12.19; 4.52 4.88 13.55; 3.14 2.79 15.10; 3.96 6.11 6.00; 2.81 3.69 7.04; 2.39 0.08 8.51; 2.11 4.90 9.68; 4.00 6.19 11.23; 2.48 3.49 12.48; 2.33 0.47 13.68; 2.24 5.34 15.16; 1.65 1.28 6.00; 1.32 6.10 7.04; 0.90 2.49 8.51; 5.04 0.05 9.60; 1.63 1.25 11.11; 1.39 6.03 12.24; 0.53 2.71 14.35; 5.79 7.22 14.53"}, "notes_on_the_results": {"warnings": ["The electrode's bonds have changed by 0.16 Å rms since it was joined, so it may no longer have the named structure."]}, "run_times": ["structure search with the learned potential PET-MAD and D3 (96 atoms): 167 s on 16 vCPUs (Intel Xeon).", "r²SCAN+rVV10 relaxation of the stack in our DFT code (96 atoms): 623 s on 16 vCPUs (AMD EPYC).", "r²SCAN+rVV10 gating of the stack with frozen ions in our DFT code (96 atoms): 605 s on 16 vCPUs (AMD EPYC).", "r²SCAN+rVV10 gating of the stack with relaxed ions in our DFT code (96 atoms): 1,654 s on 32 vCPUs (AMD EPYC).", "r²SCAN+rVV10 dielectric response of the bulk crystal in our DFT code (12 atoms): 99 s on 16 vCPUs (AMD EPYC)."]}